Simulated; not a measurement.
{"formula": "Ni13Ga9", "space_group": "C2/m", "property": "relaxed structure and formation energy", "method": {"name": "r²SCAN", "program": "dft", "known_error": "On alloys and other crystals with few anions or none in our tests, it missed measured formation enthalpies by 0.05 eV per atom and volumes by 1.5% on average. Its competing phases and elements may have used one too. Put on one zero, their energies agreed within 0.13 meV per atom in nine of ten, but about one magnetic run in fifty ended in another state."}, "notes": ["A learned potential took the relaxation's first steps, and DFT finished it. No distortion of lower symmetry was looked for, except any that an order of spins or orbitals brings, so the crystal may be unstable against one.", "The hull is built from a list of measured and predicted phases of these elements, in the same method. Most of those were relaxed by a learned potential and then loosely by DFT, which in a few left the potential's cell as it was.", "In our tests the cohesive energies of 22 transition metals missed by 0.4 eV per atom on average, and a compound carries its elements' errors in proportion.", "The states at the Fermi level are averaged over about 0.1 eV.", "A label such as Ni1 counts that element's sites, in the structure's order.", "The formation energy is relative to ferromagnetic fcc Ni and α-Ga.", "Our list of phases has no other structure of this formula, so none was compared."], "structure": {"cell": {"a": 9.837, "b": 7.812, "c": 8.392, "beta": 125.36}, "sites": [["Ni", "2a", 0, 0, 0], ["Ni", "4f", 0.25, 0.25, 0.5], ["Ni", "4h", 0, 0.2602, 0.5], ["Ni", "4i", 0.2586, 0, 0.0135], ["Ni", "4i", 0.4465, 0, 0.6788], ["Ni", "8j", 0.1953, 0.261, 0.1615], ["Ga", "2b", 0, 0.5, 0], ["Ga", "4i", 0.1697, 0, 0.6157], ["Ga", "4i", 0.293, 0, 0.3336], ["Ga", "8j", 0.0408, 0.2123, 0.8105]], "relaxed_in": "r²SCAN", "before_relaxation": {"source": "a measured one from the Crystallography Open Database", "space_group": "C2/m", "cell": {"a": 9.938, "b": 7.894, "c": 8.478, "beta": 125.4}, "sites": [["Ni", "2a", 0, 0, 0], ["Ni", "4f", 0.25, 0.25, 0.5], ["Ni", "4h", 0, 0.248, 0.5], ["Ni", "4i", 0.248, 0, 0.006], ["Ni", "4i", 0.445, 0, 0.665], ["Ni", "8j", 0.193, 0.251, 0.155], ["Ga", "2b", 0, 0.5, 0], ["Ga", "4i", 0.172, 0, 0.604], ["Ga", "4i", 0.299, 0, 0.336], ["Ga", "8j", 0.043, 0.227, 0.818]]}}, "values": {"formation_energy_eV_per_atom": -0.376, "energy_above_hull_meV_per_atom": 0, "cohesive_energy_eV_per_atom": 4.29, "band_gap_eV": 0.0, "states_at_fermi_level_per_eV_per_atom": 0.45, "unenhanced_sommerfeld_coefficient_mJ_per_K2_per_mol_of_atoms": 1.07, "density_g_per_cm3": 8.78, "volume_Å3_per_atom": 11.95, "magnetic_order": "none", "dimensions_of_bonding": 3, "is_polar": false, "nearest_neighbours_Å": {"Ni–Ga": 2.36, "Ni–Ni": 2.46}, "neighbours": {"Ni1": "6 Ni (2 at 2.48 and 4 at 2.58 Å) and 6 Ga (4 at 2.49 and 2 at 2.61 Å)", "Ni2": "6 Ni (2 at 2.46, 2 at 2.54 and 2 at 2.57 Å) and 6 Ga (2 at 2.50, 2 at 2.54 and 2 at 2.57 Å)", "Ni3": "6 Ga (2 at 2.42, 2 at 2.45 and 2 at 2.51 Å) and 6 Ni (2 at 2.46, 2 at 2.64 and 2 at 2.69 Å)", "Ni4": "7 Ga at 2.44 to 2.92 Å and 6 Ni at 2.48 to 2.64 Å", "Ni5 and Ni6": "6 Ga at 2.36 to 2.62 Å and 5 Ni at 2.53 to 2.69 Å", "Ga1": "8 Ni (2 at 2.43, 2 at 2.44 and 4 at 2.45 Å) and 6 Ga (4 at 2.91 and 2 at 2.97 Å)", "Ga2": "8 Ni (7 at 2.42 to 2.50 and 1 at 2.92 Å) and 4 Ga (1 at 2.72, 1 at 2.97 and 2 at 3.07 Å)", "Ga3": "10 Ni at 2.36 to 2.62 Å", "Ga4": "9 Ni at 2.42 to 2.78 Å and 2 Ga at 2.91 and 3.07 Å"}, "lowest_mixture_of_other_formulas": [{"formula": "Ni5Ga3", "space_group": "Cmmm", "share_of_atoms": 0.727, "formation_energy_eV_per_atom": -0.359, "structure_is_from": "the Materials Project"}, {"formula": "NiGa", "space_group": "P6/mmm", "share_of_atoms": 0.273, "formation_energy_eV_per_atom": -0.402, "structure_is_by_analogy": true}], "energy_above_that_mixture_meV_per_atom": -5}, "measured": ["Measured at an unlisted temperature: a = 9.938 Å, b = 7.894 Å, c = 8.478 Å and β = 125.40° (Ellner et al., Journal of the Less-Common Metals 19, 245, 1969; COD 1523547). The relaxed volume is 3.0% smaller. In the measured cell, the relaxed fractional coordinates put every atom within 0.13 Å of its measured place. One Ga atom's nearest Ga in the measured crystal lies at 2.82 Å, and in the relaxed one those two lie 2.91 Å apart. Either the calculation or the measurement may be at fault, since published coordinates are often much less sure than the cell.", "Measured: volume 12.32 Å³/atom (diffraction)."], "notes_on_the_results": {"notes": ["The NiGa in the mixture lies 41 meV per atom below a measured form, which is in space group Pm-3m (COD 1523760).", "The relaxed crystal is itself among the listed phases, one from the Materials Project, and the Materials Project or the COD lists a sample in its space group.", "No lower state came from starting with parallel spins."]}, "run_times": {"relaxation_and_ground_state": ["The learned potential PET-OMat, first guess at the structure, which DFT may not use (22 atoms): 13 s on 4 vCPUs (Intel Xeon).", "r²SCAN single point (22 atoms, 36 k-points, spin-polarised): 38 s on 4 vCPUs (AMD EPYC).", "r²SCAN single point, 4 runs (22 atoms): from 10 s (144 k-points, light settings) to 32 s (144 k-points, spin-polarised, light settings) on 16 vCPUs (AMD EPYC), summing to 1.7 min.", "r²SCAN relaxation (22 atoms, 144 k-points, 5 steps): 23 s on 16 vCPUs (AMD EPYC).", "r²SCAN single point with band energies (22 atoms, 175 k-points, bands at 242 k-points): 39 s on 16 vCPUs (AMD EPYC).", "Together these used 47 vCPU-minutes."]}}